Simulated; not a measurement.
{"material": "amorphous Tb₀.₈Ge₀.₂O₁.₁₆N₀.₂₉ on 4H-SiC", "family": "amorphous insulators on GaN and silicon carbide", "design": {"channel": "4H-SiC", "host": "Tb", "guest": "Ge", "share": 0.2, "nitrogen": 0.2}, "what": "one periodic stack of amorphous Tb₀.₈Ge₀.₂O₁.₁₆N₀.₂₉ and 4H-SiC(0001), with two interfaces", "formula": "Tb32C120Ge8H24N14O55Si120", "method": "Quenched from the melt with the learned potential PET-MAD, and partly relaxed in r²SCAN (our DFT code) with the channel's inner planes held. The barriers use this stack's line-up, HSE06 edges for the channel, and dielectric-dependent PBE0 edges for the vibrating glass. The channel is two mirrored halves, whose backs are capped with hydrogen and face each other across a gap.", "check_against_measurements": {"summary": "Barriers for holes were compared with 18 photoemission values from three groups, mostly of simple oxides on GaN. A change of insulator within one group's values was 0.63 eV off, against 1.03 eV for predicting no change, but among the metal oxides alone it was hardly better than predicting no change. Barriers for electrons failed the same check (1.6 eV off, no better than no change), and oxynitrides, the interface's own dipole and the other properties are unchecked.", "properties": {"barrier for holes": {"bar": "missed, with an error in a change of 0.63 eV, where 0.5 was allowed and predicting no change gives 1.03", "least_change_taken_as_resolved": "0.65 eV"}}, "failed": {"barrier for electrons": "an error in a change of 1.63 eV, against a bar of 0.50 and 1.60 for predicting no change"}}, "known_limit": "Against 12 measured cases on GaN and SiC, ten of this method's conduction edges were within about 0.8 eV, as often high as low. MgO's was about 3 eV too low, and that of an oxide of Al and Ti 1.5 eV too high. So a change in the barrier for electrons between insulators was no better than predicting none. Where our DFT code holds a lanthanide's 4f shell in the core, it uses pslibrary's PAW files with an added f projector. That projector was set by agreement with VASP, so a repeat in VASP isn't wholly independent.", "caveats": ["The learned potential treated Tb as Y. DFT has Tb with its 4f shell in the core, so the edges leave out any 4f levels.", "By our own rule, a cell is partly crystallised if its cations' strongest Bragg peak is over half a perfect crystal's. Glassy ones have 0.15 to 0.4 of it, and some lie between.", "The hybrid's gaps of these glasses can miss those of real films by about 2 eV either way. Silica's is 9.9 eV against a measured 8.9 (Afanas'ev and Stesmans, 2000), and MgO's barriers on GaN are 2.3 eV for holes and 0.1 for electrons, against a measured 1.2 and 2.8 (Supardan and colleagues, 2019)."], "quench_ps": 13.8, "partly_crystallised": false, "strongest_bragg_peak_of_the_cations": 0.239, "barriers_ev": {"electrons": -0.631, "holes": 1.631}, "r2scan_gap_at_one_k_point_ev": 1.762, "largest_force_left_ev_angstrom": 0.132, "structure_from_learned_potential": {"lattice_angstrom": [[9.228, 5.328, 0.0], [-9.228, 5.328, 0.0], [0.0, 0.0, 47.054]], "sites_fractional": [["Si", 0.0042, 0.5054, 0.5824], ["Si", 0.1655, 0.8411, 0.5822], ["Si", 0.001, 0.01, 0.5832], ["Si", 0.1727, 0.3393, 0.5835], ["Si", 0.3331, 0.6697, 0.5807], ["Si", 0.3347, 0.1716, 0.5832], ["Si", 0.5049, 0.5083, 0.5814], ["Si", 0.6716, 0.8381, 0.584], ["Si", 0.4958, 0.0011, 0.5861], ["Si", 0.6698, 0.3419, 0.5821], ["Si", 0.8357, 0.6738, 0.579], ["Si", 0.8314, 0.1713, 0.5836], ["C", 0.1672, 0.672, 0.5686], ["C", 0.3344, 0.0049, 0.5695], ["C", 0.1685, 0.1719, 0.5695], ["C", 0.3346, 0.504, 0.5686], ["C", 0.5029, 0.8374, 0.5705], ["C", 0.5012, 0.3378, 0.5691], ["C", 0.6698, 0.6741, 0.568], ["C", 0.8336, 0.0058, 0.5698], ["C", 0.6644, 0.1694, 0.5703], ["C", 0.8382, 0.5059, 0.5682], ["C", 0.0011, 0.843, 0.5686], ["C", 0.0024, 0.337, 0.5704], ["Si", 0.1665, 0.6674, 0.5287], ["Si", 0.3341, 0.0012, 0.5295], ["Si", 0.1668, 0.1673, 0.5293], ["Si", 0.3331, 0.5002, 0.5287], ["Si", 0.501, 0.8346, 0.5296], ["Si", 0.4998, 0.3334, 0.5291], ["Si", 0.6669, 0.6682, 0.5284], ["Si", 0.833, 0.0008, 0.5294], ["Si", 0.6656, 0.1664, 0.5297], ["Si", 0.8343, 0.5004, 0.5284], ["Si", 0.0006, 0.8358, 0.5286], ["Si", 0.0003, 0.3338, 0.5295], ["C", 0.1667, 0.5, 0.5156], ["C", 0.3333, 0.8333, 0.5156], ["C", 0.1667, 1.0, 0.5156], ["C", 0.3333, 0.3333, 0.5156], ["C", 0.5, 0.6667, 0.5156], ["C", 0.5, 0.1667, 0.5156], ["C", 0.6667, 0.5, 0.5156], ["C", 0.8333, 0.8333, 0.5156], ["C", 0.6667, 1.0, 0.5156], ["C", 0.8333, 0.3333, 0.5156], ["C", 0.0, 0.6667, 0.5156], ["C", 0.0, 0.1667, 0.5156], ["Si", 0.1667, 0.5, 0.4754], ["Si", 0.3333, 0.8333, 0.4754], ["Si", 0.1667, 1.0, 0.4754], ["Si", 0.3333, 0.3333, 0.4754], ["Si", 0.5, 0.6667, 0.4754], ["Si", 0.5, 0.1667, 0.4754], ["Si", 0.6667, 0.5, 0.4754], ["Si", 0.8333, 0.8333, 0.4754], ["Si", 0.6667, 1.0, 0.4754], ["Si", 0.8333, 0.3333, 0.4754], ["Si", 0.0, 0.6667, 0.4754], ["Si", 0.0, 0.1667, 0.4754], ["C", 0.1667, 0.6667, 0.462], ["C", 0.3333, 0.0, 0.462], ["C", 0.1667, 0.1667, 0.462], ["C", 0.3333, 0.5, 0.462], ["C", 0.5, 0.8333, 0.462], ["C", 0.5, 0.3333, 0.462], ["C", 0.6667, 0.6667, 0.462], ["C", 0.8333, 0.0, 0.462], ["C", 0.6667, 0.1667, 0.462], ["C", 0.8333, 0.5, 0.462], ["C", 0.0, 0.8333, 0.462], ["C", 0.0, 0.3333, 0.462], ["Si", 0.1667, 0.6667, 0.4219], ["Si", 0.3333, 0.0, 0.4219], ["Si", 0.1667, 0.1667, 0.4219], ["Si", 0.3333, 0.5, 0.4219], ["Si", 0.5, 0.8333, 0.4219], ["Si", 0.5, 0.3333, 0.4219], ["Si", 0.6667, 0.6667, 0.4219], ["Si", 0.8333, 0.0, 0.4219], ["Si", 0.6667, 0.1667, 0.4219], ["Si", 0.8333, 0.5, 0.4219], ["Si", 0.0, 0.8333, 0.4219], ["Si", 0.0, 0.3333, 0.4219], ["C", 1.0, 0.5, 0.4086], ["C", 0.1667, 0.8333, 0.4086], ["C", 0.0, 0.0, 0.4086], ["C", 0.1667, 0.3333, 0.4086], ["C", 0.3333, 0.6667, 0.4086], ["C", 0.3333, 0.1667, 0.4086], ["C", 0.5, 0.5, 0.4086], ["C", 0.6667, 0.8333, 0.4086], ["C", 0.5, 1.0, 0.4086], ["C", 0.6667, 0.3333, 0.4086], ["C", 0.8333, 0.6667, 0.4086], ["C", 0.8333, 0.1667, 0.4086], ["Si", 1.0, 0.5, 0.3684], ["Si", 0.1667, 0.8333, 0.3684], ["Si", 0.0, 0.0, 0.3684], ["Si", 0.1667, 0.3333, 0.3684], ["Si", 0.3333, 0.6667, 0.3684], ["Si", 0.3333, 0.1667, 0.3684], ["Si", 0.5, 0.5, 0.3684], ["Si", 0.6667, 0.8333, 0.3684], ["Si", 0.5, 1.0, 0.3684], ["Si", 0.6667, 0.3333, 0.3684], ["Si", 0.8333, 0.6667, 0.3684], ["Si", 0.8333, 0.1667, 0.3684], ["C", 0.1667, 0.6667, 0.355], ["C", 0.3333, 0.0, 0.355], ["C", 0.1667, 0.1667, 0.355], ["C", 0.3333, 0.5, 0.355], ["C", 0.5, 0.8333, 0.355], ["C", 0.5, 0.3333, 0.355], ["C", 0.6667, 0.6667, 0.355], ["C", 0.8333, 0.0, 0.355], ["C", 0.6667, 0.1667, 0.355], ["C", 0.8333, 0.5, 0.355], ["C", 0.0, 0.8333, 0.355], ["C", 0.0, 0.3333, 0.355], ["H", 0.1667, 0.6667, 0.3322], ["H", 0.3333, 0.0, 0.3322], ["H", 0.1667, 0.1667, 0.3322], ["H", 0.3333, 0.5, 0.3322], ["H", 0.5, 0.8333, 0.3322], ["H", 0.5, 0.3333, 0.3322], ["H", 0.6667, 0.6667, 0.3322], ["H", 0.8333, 0.0, 0.3322], ["H", 0.6667, 0.1667, 0.3322], ["H", 0.8333, 0.5, 0.3322], ["H", 0.0, 0.8333, 0.3322], ["H", 0.0, 0.3333, 0.3322], ["Si", 0.9995, 0.4991, 0.9981], ["Si", 0.1661, 0.8354, 0.9979], ["Si", 0.999, 0.9995, 0.0006], ["Si", 0.1606, 0.3297, 0.0013], ["Si", 0.3364, 0.6691, 0.999], ["Si", 0.3302, 0.1715, 0.0005], ["Si", 0.5012, 0.5006, 0.9978], ["Si", 0.6733, 0.8289, 0.0011], ["Si", 0.4972, 0.005, 0.0014], ["Si", 0.6656, 0.3313, 0.9995], ["Si", 0.8333, 0.6643, 0.9994], ["Si", 0.8222, 0.1558, 0.0003], ["C", 0.1672, 0.6675, 0.0115], ["C", 0.329, 0.0013, 0.0131], ["C", 0.1637, 0.1663, 0.0143], ["C", 0.332, 0.4998, 0.0122], ["C", 0.5028, 0.8359, 0.0124], ["C", 0.4998, 0.334, 0.013], ["C", 0.6662, 0.6615, 0.0139], ["C", 0.8339, 0.9985, 0.0144], ["C", 0.6639, 0.1663, 0.0142], ["C", 0.834, 0.4981, 0.0126], ["C", 0.0001, 0.8324, 0.0132], ["C", 0.9929, 0.3298, 0.0125], ["Si", 0.1664, 0.6668, 0.0527], ["Si", 0.3321, 0.0001, 0.0534], ["Si", 0.1662, 0.1664, 0.054], ["Si", 0.3336, 0.5004, 0.0529], ["Si", 0.5004, 0.8336, 0.0532], ["Si", 0.5003, 0.3339, 0.0532], ["Si", 0.6666, 0.6652, 0.0535], ["Si", 0.8337, 0.9998, 0.0539], ["Si", 0.6663, 0.1669, 0.0539], ["Si", 0.8336, 0.4997, 0.053], ["Si", 0.0001, 0.833, 0.0532], ["Si", 0.9983, 0.3329, 0.0532], ["C", 0.1667, 0.5, 0.0668], ["C", 0.3333, 0.8333, 0.0668], ["C", 0.1667, 1.0, 0.0668], ["C", 0.3333, 0.3333, 0.0668], ["C", 0.5, 0.6667, 0.0668], ["C", 0.5, 0.1667, 0.0668], ["C", 0.6667, 0.5, 0.0668], ["C", 0.8333, 0.8333, 0.0668], ["C", 0.6667, 1.0, 0.0668], ["C", 0.8333, 0.3333, 0.0668], ["C", 0.0, 0.6667, 0.0668], ["C", 0.0, 0.1667, 0.0668], ["Si", 0.1667, 0.5, 0.107], ["Si", 0.3333, 0.8333, 0.107], ["Si", 0.1667, 1.0, 0.107], ["Si", 0.3333, 0.3333, 0.107], ["Si", 0.5, 0.6667, 0.107], ["Si", 0.5, 0.1667, 0.107], ["Si", 0.6667, 0.5, 0.107], ["Si", 0.8333, 0.8333, 0.107], ["Si", 0.6667, 1.0, 0.107], ["Si", 0.8333, 0.3333, 0.107], ["Si", 0.0, 0.6667, 0.107], ["Si", 0.0, 0.1667, 0.107], ["C", 0.1667, 0.6667, 0.1204], ["C", 0.3333, 0.0, 0.1204], ["C", 0.1667, 0.1667, 0.1204], ["C", 0.3333, 0.5, 0.1204], ["C", 0.5, 0.8333, 0.1204], ["C", 0.5, 0.3333, 0.1204], ["C", 0.6667, 0.6667, 0.1204], ["C", 0.8333, 0.0, 0.1204], ["C", 0.6667, 0.1667, 0.1204], ["C", 0.8333, 0.5, 0.1204], ["C", 0.0, 0.8333, 0.1204], ["C", 0.0, 0.3333, 0.1204], ["Si", 0.1667, 0.6667, 0.1605], ["Si", 0.3333, 0.0, 0.1605], ["Si", 0.1667, 0.1667, 0.1605], ["Si", 0.3333, 0.5, 0.1605], ["Si", 0.5, 0.8333, 0.1605], ["Si", 0.5, 0.3333, 0.1605], ["Si", 0.6667, 0.6667, 0.1605], ["Si", 0.8333, 0.0, 0.1605], ["Si", 0.6667, 0.1667, 0.1605], ["Si", 0.8333, 0.5, 0.1605], ["Si", 0.0, 0.8333, 0.1605], ["Si", 0.0, 0.3333, 0.1605], ["C", 1.0, 0.5, 0.1738], ["C", 0.1667, 0.8333, 0.1738], ["C", 0.0, 0.0, 0.1738], ["C", 0.1667, 0.3333, 0.1738], ["C", 0.3333, 0.6667, 0.1738], ["C", 0.3333, 0.1667, 0.1738], ["C", 0.5, 0.5, 0.1738], ["C", 0.6667, 0.8333, 0.1738], ["C", 0.5, 1.0, 0.1738], ["C", 0.6667, 0.3333, 0.1738], ["C", 0.8333, 0.6667, 0.1738], ["C", 0.8333, 0.1667, 0.1738], ["Si", 1.0, 0.5, 0.214], ["Si", 0.1667, 0.8333, 0.214], ["Si", 0.0, 0.0, 0.214], ["Si", 0.1667, 0.3333, 0.214], ["Si", 0.3333, 0.6667, 0.214], ["Si", 0.3333, 0.1667, 0.214], ["Si", 0.5, 0.5, 0.214], ["Si", 0.6667, 0.8333, 0.214], ["Si", 0.5, 1.0, 0.214], ["Si", 0.6667, 0.3333, 0.214], ["Si", 0.8333, 0.6667, 0.214], ["Si", 0.8333, 0.1667, 0.214], ["C", 0.1667, 0.6667, 0.2274], ["C", 0.3333, 0.0, 0.2274], ["C", 0.1667, 0.1667, 0.2274], ["C", 0.3333, 0.5, 0.2274], ["C", 0.5, 0.8333, 0.2274], ["C", 0.5, 0.3333, 0.2274], ["C", 0.6667, 0.6667, 0.2274], ["C", 0.8333, 0.0, 0.2274], ["C", 0.6667, 0.1667, 0.2274], ["C", 0.8333, 0.5, 0.2274], ["C", 0.0, 0.8333, 0.2274], ["C", 0.0, 0.3333, 0.2274], ["H", 0.1667, 0.6667, 0.2502], ["H", 0.3333, 0.0, 0.2502], ["H", 0.1667, 0.1667, 0.2502], ["H", 0.3333, 0.5, 0.2502], ["H", 0.5, 0.8333, 0.2502], ["H", 0.5, 0.3333, 0.2502], ["H", 0.6667, 0.6667, 0.2502], ["H", 0.8333, 0.0, 0.2502], ["H", 0.6667, 0.1667, 0.2502], ["H", 0.8333, 0.5, 0.2502], ["H", 0.0, 0.8333, 0.2502], ["H", 0.0, 0.3333, 0.2502], ["O", 0.0122, 0.4955, 0.9625], ["Tb", 0.3946, 0.3766, 0.6466], ["O", 0.6874, 0.8235, 0.9672], ["O", 0.1889, 0.2721, 0.6817], ["O", 0.8619, 0.5895, 0.666], ["O", 0.509, 0.2643, 0.6683], ["O", 0.3501, 0.6857, 0.9635], ["Tb", 0.7818, 0.3752, 0.7739], ["Ge", 0.395, 0.4005, 0.7612], ["O", 0.8125, 0.7625, 0.7865], ["Tb", 0.087, 0.3215, 0.87], ["Tb", 0.3412, 0.8514, 0.7116], ["Tb", 0.1013, 0.0482, 0.7075], ["O", 0.4485, 0.2852, 0.9095], ["O", 0.6375, 0.8939, 0.7729], ["N", 0.683, 0.1438, 0.7946], ["O", 0.7487, 0.4385, 0.7299], ["O", 0.0732, 0.9339, 0.6705], ["O", 0.5807, 0.9828, 0.6806], ["O", 0.8316, 0.1763, 0.6186], ["O", 0.9757, 0.8521, 0.9132], ["Tb", 0.6207, 0.7191, 0.7467], ["O", 0.8475, 0.2638, 0.6778], ["Tb", 0.3072, 0.5089, 0.7047], ["O", 0.3198, 0.1819, 0.9657], ["O", 0.7969, 0.1301, 0.9658], ["N", 0.414, 0.2429, 0.7603], ["Tb", 0.4722, 0.8871, 0.8754], ["Tb", 0.9139, 0.4816, 0.7006], ["O", 0.8528, 0.8746, 0.8473], ["Tb", 0.6504, 0.1829, 0.6449], ["N", 0.4149, 0.9645, 0.759], ["Tb", 0.4986, 0.7952, 0.6469], ["O", 0.9996, 0.9934, 0.9654], ["N", 0.0098, 0.4617, 0.7859], ["O", 0.683, 0.8357, 0.6193], ["N", 0.5019, 0.498, 0.9614], ["Tb", 0.67, 0.4868, 0.9389], ["Tb", 0.76, 0.2608, 0.8393], ["Ge", 0.6184, 0.0425, 0.7604], ["Tb", 0.0982, 0.5989, 0.8316], ["N", 0.1545, 0.8383, 0.6184], ["N", 0.0093, 0.5203, 0.6212], ["O", 0.2979, 0.684, 0.8608], ["O", 0.1312, 0.5968, 0.7174], ["O", 0.6351, 0.8791, 0.9016], ["O", 0.204, 0.1688, 0.861], ["Tb", 0.0602, 0.2911, 0.7957], ["Tb", 0.2946, 0.0112, 0.6509], ["O", 0.3214, 0.0516, 0.7024], ["O", 0.5433, 0.5104, 0.849], ["Tb", 0.3563, 0.0496, 0.9371], ["O", 0.6677, 0.3282, 0.9648], ["O", 0.2861, 0.0296, 0.807], ["O", 0.478, 0.4687, 0.7264], ["Tb", 0.879, 0.836, 0.6473], ["Tb", 0.7721, 0.9661, 0.8128], ["Ge", 0.7549, 0.0875, 0.6976], ["Tb", 0.9669, 0.2863, 0.9399], ["O", 0.7488, 0.4347, 0.8171], ["O", 0.8366, 0.6724, 0.6144], ["O", 0.315, 0.6651, 0.6162], ["O", 0.4918, 0.018, 0.9664], ["Tb", 0.0907, 0.9792, 0.8326], ["N", 0.687, 0.366, 0.6181], ["O", 0.9561, 0.4237, 0.8617], ["Tb", 0.2219, 0.6137, 0.7622], ["O", 0.5115, 0.525, 0.6151], ["N", 0.1634, 0.844, 0.96], ["O", 0.0149, 0.7472, 0.8339], ["N", 0.4256, 0.7135, 0.7295], ["O", 0.8641, 0.0207, 0.6811], ["Tb", 0.0082, 0.2094, 0.6479], ["O", 0.2024, 0.4235, 0.8285], ["O", 0.5237, 0.1138, 0.8554], ["N", 0.8435, 0.6666, 0.963], ["Ge", 0.1736, 0.6935, 0.6318], ["N", 0.725, 0.1542, 0.7308], ["Tb", 0.418, 0.6118, 0.8289], ["O", 0.9129, 0.1745, 0.8345], ["Ge", 0.3048, 0.0515, 0.7682], ["O", 0.2219, 0.3902, 0.7573], ["O", 0.9935, 0.0188, 0.6186], ["O", 0.1837, 0.3398, 0.6185], ["Ge", 0.9594, 0.9037, 0.766], ["O", 0.3669, 0.8694, 0.9161], ["Tb", 0.7752, 0.6412, 0.8281], ["Tb", 0.1901, 0.6565, 0.933], ["O", 0.9416, 0.161, 0.9015], ["O", 0.4919, 0.5548, 0.7836], ["Tb", 0.5207, 0.2741, 0.7144], ["O", 0.4381, 0.5854, 0.6683], ["N", 0.4864, 0.9923, 0.6224], ["O", 0.0024, 0.0458, 0.7927], ["O", 0.268, 0.7651, 0.6649], ["Ge", 0.8416, 0.5217, 0.6311], ["Tb", 0.5643, 0.8841, 0.9447], ["Tb", 0.4423, 0.9486, 0.8096], ["O", 0.1438, 0.3123, 0.9666], ["Ge", 0.9893, 0.8336, 0.95], ["O", 0.3308, 0.176, 0.6182], ["Tb", 0.8544, 0.9379, 0.8919], ["Tb", 0.4369, 0.2776, 0.8629], ["N", 0.13, 0.9413, 0.751], ["Tb", 0.3167, 0.3596, 0.9369], ["O", 0.176, 0.4457, 0.914], ["O", 0.8678, 0.9022, 0.7347], ["O", 0.3015, 0.716, 0.8029], ["O", 0.5654, 0.8597, 0.8346]]}, "structure_after_r2scan": {"lattice_angstrom": [[9.228, 5.328, 0.0], [-9.228, 5.328, 0.0], [0.0, 0.0, 47.054]], "sites_fractional": [["Si", 0.003, 0.5015, 0.5822], ["Si", 0.1648, 0.8374, 0.5822], ["Si", 0.0, 0.0051, 0.5829], ["Si", 0.1722, 0.3357, 0.5833], ["Si", 0.3318, 0.6658, 0.5804], ["Si", 0.333, 0.1673, 0.5828], ["Si", 0.5038, 0.5063, 0.5813], ["Si", 0.6714, 0.8348, 0.5835], ["Si", 0.4952, 0.9967, 0.586], ["Si", 0.6676, 0.338, 0.5822], ["Si", 0.8342, 0.6695, 0.579], ["Si", 0.8319, 0.1683, 0.5832], ["C", 0.1662, 0.6688, 0.5685], ["C", 0.3339, 0.0015, 0.5695], ["C", 0.1673, 0.1683, 0.5694], ["C", 0.3336, 0.5011, 0.5685], ["C", 0.5019, 0.8336, 0.5704], ["C", 0.4996, 0.3353, 0.5692], ["C", 0.6692, 0.6707, 0.5679], ["C", 0.8334, 0.003, 0.5696], ["C", 0.6642, 0.1666, 0.5704], ["C", 0.8367, 0.5022, 0.5683], ["C", 0.9999, 0.8388, 0.5687], ["C", 0.0023, 0.3344, 0.5703], ["Si", 0.1662, 0.6669, 0.5286], ["Si", 0.334, 0.0005, 0.5294], ["Si", 0.1666, 0.1667, 0.5292], ["Si", 0.333, 0.4996, 0.5287], ["Si", 0.5009, 0.8339, 0.5295], ["Si", 0.4996, 0.333, 0.5291], ["Si", 0.6668, 0.6677, 0.5283], ["Si", 0.8331, 0.0003, 0.5293], ["Si", 0.6653, 0.1658, 0.5297], ["Si", 0.8341, 0.4998, 0.5284], ["Si", 0.0004, 0.8352, 0.5286], ["Si", 0.0005, 0.3334, 0.5294], ["C", 0.1667, 0.5, 0.5156], ["C", 0.3333, 0.8333, 0.5156], ["C", 0.1667, 1.0, 0.5156], ["C", 0.3333, 0.3333, 0.5156], ["C", 0.5, 0.6667, 0.5156], ["C", 0.5, 0.1667, 0.5156], ["C", 0.6667, 0.5, 0.5156], ["C", 0.8333, 0.8333, 0.5156], ["C", 0.6667, 1.0, 0.5156], ["C", 0.8333, 0.3333, 0.5156], ["C", 0.0, 0.6667, 0.5156], ["C", 0.0, 0.1667, 0.5156], ["Si", 0.1667, 0.5, 0.4754], ["Si", 0.3333, 0.8333, 0.4754], ["Si", 0.1667, 1.0, 0.4754], ["Si", 0.3333, 0.3333, 0.4754], ["Si", 0.5, 0.6667, 0.4754], ["Si", 0.5, 0.1667, 0.4754], ["Si", 0.6667, 0.5, 0.4754], ["Si", 0.8333, 0.8333, 0.4754], ["Si", 0.6667, 1.0, 0.4754], ["Si", 0.8333, 0.3333, 0.4754], ["Si", 0.0, 0.6667, 0.4754], ["Si", 0.0, 0.1667, 0.4754], ["C", 0.1667, 0.6667, 0.462], ["C", 0.3333, 0.0, 0.462], ["C", 0.1667, 0.1667, 0.462], ["C", 0.3333, 0.5, 0.462], ["C", 0.5, 0.8333, 0.462], ["C", 0.5, 0.3333, 0.462], ["C", 0.6667, 0.6667, 0.462], ["C", 0.8333, 0.0, 0.462], ["C", 0.6667, 0.1667, 0.462], ["C", 0.8333, 0.5, 0.462], ["C", 0.0, 0.8333, 0.462], ["C", 0.0, 0.3333, 0.462], ["Si", 0.1667, 0.6667, 0.4219], ["Si", 0.3333, 0.0, 0.4219], ["Si", 0.1667, 0.1667, 0.4219], ["Si", 0.3333, 0.5, 0.4219], ["Si", 0.5, 0.8333, 0.4219], ["Si", 0.5, 0.3333, 0.4219], ["Si", 0.6667, 0.6667, 0.4219], ["Si", 0.8333, 0.0, 0.4219], ["Si", 0.6667, 0.1667, 0.4219], ["Si", 0.8333, 0.5, 0.4219], ["Si", 0.0, 0.8333, 0.4219], ["Si", 0.0, 0.3333, 0.4219], ["C", 1.0, 0.5, 0.4086], ["C", 0.1667, 0.8333, 0.4086], ["C", 0.0, 0.0, 0.4086], ["C", 0.1667, 0.3333, 0.4086], ["C", 0.3333, 0.6667, 0.4086], ["C", 0.3333, 0.1667, 0.4086], ["C", 0.5, 0.5, 0.4086], ["C", 0.6667, 0.8333, 0.4086], ["C", 0.5, 1.0, 0.4086], ["C", 0.6667, 0.3333, 0.4086], ["C", 0.8333, 0.6667, 0.4086], ["C", 0.8333, 0.1667, 0.4086], ["Si", 1.0, 0.5, 0.3684], ["Si", 0.1667, 0.8333, 0.3684], ["Si", 0.0, 0.0, 0.3684], ["Si", 0.1667, 0.3333, 0.3684], ["Si", 0.3333, 0.6667, 0.3684], ["Si", 0.3333, 0.1667, 0.3684], ["Si", 0.5, 0.5, 0.3684], ["Si", 0.6667, 0.8333, 0.3684], ["Si", 0.5, 1.0, 0.3684], ["Si", 0.6667, 0.3333, 0.3684], ["Si", 0.8333, 0.6667, 0.3684], ["Si", 0.8333, 0.1667, 0.3684], ["C", 0.1667, 0.6667, 0.355], ["C", 0.3333, 0.0, 0.355], ["C", 0.1667, 0.1667, 0.355], ["C", 0.3333, 0.5, 0.355], ["C", 0.5, 0.8333, 0.355], ["C", 0.5, 0.3333, 0.355], ["C", 0.6667, 0.6667, 0.355], ["C", 0.8333, 0.0, 0.355], ["C", 0.6667, 0.1667, 0.355], ["C", 0.8333, 0.5, 0.355], ["C", 0.0, 0.8333, 0.355], ["C", 0.0, 0.3333, 0.355], ["H", 0.1667, 0.6667, 0.3322], ["H", 0.3333, 0.0, 0.3322], ["H", 0.1667, 0.1667, 0.3322], ["H", 0.3333, 0.5, 0.3322], ["H", 0.5, 0.8333, 0.3322], ["H", 0.5, 0.3333, 0.3322], ["H", 0.6667, 0.6667, 0.3322], ["H", 0.8333, 0.0, 0.3322], ["H", 0.6667, 0.1667, 0.3322], ["H", 0.8333, 0.5, 0.3322], ["H", 0.0, 0.8333, 0.3322], ["H", 0.0, 0.3333, 0.3322], ["Si", 0.999, 0.4964, 0.9983], ["Si", 0.1656, 0.8327, 0.9982], ["Si", 0.9991, 0.9977, 0.0006], ["Si", 0.1615, 0.3277, 0.0015], ["Si", 0.3376, 0.6678, 0.9994], ["Si", 0.3304, 0.1688, 0.0007], ["Si", 0.5012, 0.4984, 0.9981], ["Si", 0.6731, 0.8269, 0.0015], ["Si", 0.4971, 0.0033, 0.0014], ["Si", 0.6662, 0.3299, 0.9998], ["Si", 0.8328, 0.6624, 0.9999], ["Si", 0.8215, 0.1532, 0.0004], ["C", 0.1674, 0.6654, 0.0115], ["C", 0.3291, 0.9992, 0.0131], ["C", 0.1641, 0.1643, 0.0143], ["C", 0.3322, 0.4983, 0.0122], ["C", 0.5032, 0.8349, 0.0126], ["C", 0.4999, 0.332, 0.013], ["C", 0.6658, 0.6597, 0.0142], ["C", 0.8342, 0.9969, 0.0144], ["C", 0.664, 0.1648, 0.0142], ["C", 0.8341, 0.4965, 0.0128], ["C", 1.0, 0.831, 0.0133], ["C", 0.9931, 0.3275, 0.0124], ["Si", 0.1664, 0.6664, 0.0527], ["Si", 0.332, 0.9997, 0.0534], ["Si", 0.1661, 0.1659, 0.0539], ["Si", 0.3337, 0.4999, 0.053], ["Si", 0.5007, 0.8337, 0.0533], ["Si", 0.5003, 0.3336, 0.0531], ["Si", 0.6663, 0.6647, 0.0536], ["Si", 0.8339, 0.9996, 0.0539], ["Si", 0.6663, 0.1667, 0.0539], ["Si", 0.8336, 0.4993, 0.0531], ["Si", 0.0001, 0.8328, 0.0533], ["Si", 0.998, 0.3322, 0.0532], ["C", 0.1667, 0.5, 0.0668], ["C", 0.3333, 0.8333, 0.0668], ["C", 0.1667, 1.0, 0.0668], ["C", 0.3333, 0.3333, 0.0668], ["C", 0.5, 0.6667, 0.0668], ["C", 0.5, 0.1667, 0.0668], ["C", 0.6667, 0.5, 0.0668], ["C", 0.8333, 0.8333, 0.0668], ["C", 0.6667, 1.0, 0.0668], ["C", 0.8333, 0.3333, 0.0668], ["C", 0.0, 0.6667, 0.0668], ["C", 0.0, 0.1667, 0.0668], ["Si", 0.1667, 0.5, 0.107], ["Si", 0.3333, 0.8333, 0.107], ["Si", 0.1667, 1.0, 0.107], ["Si", 0.3333, 0.3333, 0.107], ["Si", 0.5, 0.6667, 0.107], ["Si", 0.5, 0.1667, 0.107], ["Si", 0.6667, 0.5, 0.107], ["Si", 0.8333, 0.8333, 0.107], ["Si", 0.6667, 1.0, 0.107], ["Si", 0.8333, 0.3333, 0.107], ["Si", 0.0, 0.6667, 0.107], ["Si", 0.0, 0.1667, 0.107], ["C", 0.1667, 0.6667, 0.1204], ["C", 0.3333, 0.0, 0.1204], ["C", 0.1667, 0.1667, 0.1204], ["C", 0.3333, 0.5, 0.1204], ["C", 0.5, 0.8333, 0.1204], ["C", 0.5, 0.3333, 0.1204], ["C", 0.6667, 0.6667, 0.1204], ["C", 0.8333, 0.0, 0.1204], ["C", 0.6667, 0.1667, 0.1204], ["C", 0.8333, 0.5, 0.1204], ["C", 0.0, 0.8333, 0.1204], ["C", 0.0, 0.3333, 0.1204], ["Si", 0.1667, 0.6667, 0.1605], ["Si", 0.3333, 0.0, 0.1605], ["Si", 0.1667, 0.1667, 0.1605], ["Si", 0.3333, 0.5, 0.1605], ["Si", 0.5, 0.8333, 0.1605], ["Si", 0.5, 0.3333, 0.1605], ["Si", 0.6667, 0.6667, 0.1605], ["Si", 0.8333, 0.0, 0.1605], ["Si", 0.6667, 0.1667, 0.1605], ["Si", 0.8333, 0.5, 0.1605], ["Si", 0.0, 0.8333, 0.1605], ["Si", 0.0, 0.3333, 0.1605], ["C", 1.0, 0.5, 0.1738], ["C", 0.1667, 0.8333, 0.1738], ["C", 0.0, 0.0, 0.1738], ["C", 0.1667, 0.3333, 0.1738], ["C", 0.3333, 0.6667, 0.1738], ["C", 0.3333, 0.1667, 0.1738], ["C", 0.5, 0.5, 0.1738], ["C", 0.6667, 0.8333, 0.1738], ["C", 0.5, 1.0, 0.1738], ["C", 0.6667, 0.3333, 0.1738], ["C", 0.8333, 0.6667, 0.1738], ["C", 0.8333, 0.1667, 0.1738], ["Si", 1.0, 0.5, 0.214], ["Si", 0.1667, 0.8333, 0.214], ["Si", 0.0, 0.0, 0.214], ["Si", 0.1667, 0.3333, 0.214], ["Si", 0.3333, 0.6667, 0.214], ["Si", 0.3333, 0.1667, 0.214], ["Si", 0.5, 0.5, 0.214], ["Si", 0.6667, 0.8333, 0.214], ["Si", 0.5, 1.0, 0.214], ["Si", 0.6667, 0.3333, 0.214], ["Si", 0.8333, 0.6667, 0.214], ["Si", 0.8333, 0.1667, 0.214], ["C", 0.1667, 0.6667, 0.2274], ["C", 0.3333, 0.0, 0.2274], ["C", 0.1667, 0.1667, 0.2274], ["C", 0.3333, 0.5, 0.2274], ["C", 0.5, 0.8333, 0.2274], ["C", 0.5, 0.3333, 0.2274], ["C", 0.6667, 0.6667, 0.2274], ["C", 0.8333, 0.0, 0.2274], ["C", 0.6667, 0.1667, 0.2274], ["C", 0.8333, 0.5, 0.2274], ["C", 0.0, 0.8333, 0.2274], ["C", 0.0, 0.3333, 0.2274], ["H", 0.1667, 0.6667, 0.2502], ["H", 0.3333, 0.0, 0.2502], ["H", 0.1667, 0.1667, 0.2502], ["H", 0.3333, 0.5, 0.2502], ["H", 0.5, 0.8333, 0.2502], ["H", 0.5, 0.3333, 0.2502], ["H", 0.6667, 0.6667, 0.2502], ["H", 0.8333, 0.0, 0.2502], ["H", 0.6667, 0.1667, 0.2502], ["H", 0.8333, 0.5, 0.2502], ["H", 0.0, 0.8333, 0.2502], ["H", 0.0, 0.3333, 0.2502], ["O", 0.0115, 0.4908, 0.9626], ["Tb", 0.3984, 0.3668, 0.6456], ["O", 0.6875, 0.8179, 0.9676], ["O", 0.189, 0.2503, 0.6818], ["O", 0.8521, 0.5731, 0.6665], ["O", 0.5039, 0.2457, 0.668], ["O", 0.3553, 0.6861, 0.964], ["Tb", 0.7799, 0.3503, 0.7747], ["Ge", 0.3834, 0.3755, 0.7609], ["O", 0.8142, 0.7307, 0.7872], ["Tb", 0.1, 0.3134, 0.8707], ["Tb", 0.341, 0.8343, 0.7109], ["Tb", 0.0982, 0.0255, 0.7081], ["O", 0.4477, 0.2697, 0.9088], ["O", 0.6237, 0.8595, 0.7746], ["N", 0.704, 0.122, 0.7941], ["O", 0.738, 0.397, 0.7297], ["O", 0.0708, 0.9148, 0.6709], ["O", 0.576, 0.9696, 0.6822], ["O", 0.8343, 0.1724, 0.6182], ["O", 0.9753, 0.8424, 0.9133], ["Tb", 0.6138, 0.6929, 0.7461], ["O", 0.8475, 0.2432, 0.678], ["Tb", 0.2961, 0.4869, 0.7039], ["O", 0.3201, 0.1762, 0.9658], ["O", 0.7941, 0.1242, 0.9658], ["N", 0.3932, 0.2154, 0.7598], ["Tb", 0.4695, 0.8606, 0.875], ["Tb", 0.9064, 0.4595, 0.6994], ["O", 0.8568, 0.8489, 0.8469], ["Tb", 0.6531, 0.1739, 0.6444], ["N", 0.4339, 0.9614, 0.7572], ["Tb", 0.4969, 0.7819, 0.646], ["O", 0.0, 0.9902, 0.9652], ["N", 0.0068, 0.441, 0.7872], ["O", 0.684, 0.8322, 0.6188], ["N", 0.5037, 0.4937, 0.9615], ["Tb", 0.6732, 0.4854, 0.9387], ["Tb", 0.7628, 0.2309, 0.84], ["Ge", 0.6337, 0.0212, 0.7597], ["Tb", 0.1015, 0.5749, 0.8311], ["N", 0.1545, 0.8321, 0.6183], ["N", 0.0061, 0.5148, 0.6213], ["O", 0.2986, 0.6476, 0.8606], ["O", 0.1249, 0.5699, 0.7163], ["O", 0.6415, 0.8723, 0.9012], ["O", 0.2093, 0.1463, 0.8606], ["Tb", 0.0509, 0.2623, 0.7949], ["Tb", 0.2961, 0.0038, 0.6509], ["O", 0.3156, 0.0341, 0.7029], ["O", 0.547, 0.4908, 0.8496], ["Tb", 0.3527, 0.0398, 0.9367], ["O", 0.671, 0.3285, 0.9649], ["O", 0.29, 0.001, 0.8062], ["O", 0.4686, 0.4457, 0.7263], ["Tb", 0.8747, 0.8262, 0.6476], ["Tb", 0.7766, 0.9375, 0.8122], ["Ge", 0.7566, 0.0664, 0.6972], ["Tb", 0.9696, 0.2805, 0.9403], ["O", 0.7365, 0.399, 0.8181], ["O", 0.8347, 0.6649, 0.6145], ["O", 0.3117, 0.658, 0.616], ["O", 0.4905, 0.0145, 0.9663], ["Tb", 0.0952, 0.9571, 0.8321], ["N", 0.6804, 0.3587, 0.6185], ["O", 0.9564, 0.4007, 0.8618], ["Tb", 0.2148, 0.5902, 0.7617], ["O", 0.5101, 0.5258, 0.6151], ["N", 0.1623, 0.8389, 0.9602], ["O", 0.0188, 0.7229, 0.8351], ["N", 0.4197, 0.6914, 0.7297], ["O", 0.8565, 0.9942, 0.6794], ["Tb", 0.0091, 0.1933, 0.647], ["O", 0.2029, 0.3963, 0.8267], ["O", 0.5243, 0.0847, 0.8545], ["N", 0.8428, 0.6629, 0.9634], ["Ge", 0.1708, 0.6862, 0.6316], ["N", 0.7678, 0.1211, 0.7333], ["Tb", 0.4209, 0.5872, 0.828], ["O", 0.9179, 0.1444, 0.836], ["Ge", 0.3044, 0.0243, 0.7676], ["O", 0.2135, 0.3702, 0.757], ["O", 0.9938, 0.0103, 0.6185], ["O", 0.1839, 0.3342, 0.6184], ["Ge", 0.9612, 0.8664, 0.7658], ["O", 0.3671, 0.8592, 0.9152], ["Tb", 0.7791, 0.6157, 0.8291], ["Tb", 0.1928, 0.6496, 0.934], ["O", 0.9511, 0.1539, 0.9018], ["O", 0.4857, 0.5283, 0.783], ["Tb", 0.5067, 0.2566, 0.714], ["O", 0.433, 0.5715, 0.6685], ["N", 0.4858, 0.9838, 0.6225], ["O", 0.0064, 0.0156, 0.7912], ["O", 0.2658, 0.7537, 0.6648], ["Ge", 0.8373, 0.5133, 0.631], ["Tb", 0.5741, 0.8887, 0.9448], ["Tb", 0.4535, 0.9273, 0.808], ["O", 0.1472, 0.3102, 0.9667], ["Ge", 0.9889, 0.8287, 0.9503], ["O", 0.3282, 0.1675, 0.6178], ["Tb", 0.8611, 0.9315, 0.8905], ["Tb", 0.4425, 0.2557, 0.8624], ["N", 0.1307, 0.8955, 0.7511], ["Tb", 0.3191, 0.3504, 0.937], ["O", 0.1797, 0.4394, 0.914], ["O", 0.8672, 0.8641, 0.7348], ["O", 0.3038, 0.6953, 0.8022], ["O", 0.569, 0.834, 0.8347]]}, "definitions": "The barrier for holes is the channel's valence edge less the insulator's, and that for electrons is the insulator's conduction edge less the channel's. By our own rule, the glass's valence edge passes over one filled level for every 20 anions, which in oxides usually puts it 0.2 to 0.7 eV under the highest, and with nitrogen can put it further. Its conduction edge passes over up to as many empty levels that are spread over fewer than ten atoms.", "run_times": ["r²SCAN and HSE06 on the channel's crystal in our DFT code (8 atoms): 8 s on 16 vCPUs (Intel Xeon).", "melt, quench and vibrations of the glass with PET-MAD, 6 runs (98 atoms): 999 to 2,184 s each on 4 vCPUs (AMD EPYC, Intel Xeon).", "r²SCAN relaxation of the glass in our DFT code, 6 runs (98 atoms): 214 to 774 s each on 16 vCPUs (AMD EPYC, Intel Xeon).", "levels of the glass in our DFT code, once with HSE06 and twice with dielectric-dependent PBE0, 6 runs (98 atoms): 334 to 624 s each on 16 vCPUs (Intel Xeon).", "melt and quench of the insulator on the channel with PET-MAD, 10 runs (277 atoms): 549 to 6,176 s each on 16 vCPUs (AMD EPYC, Intel Xeon).", "r²SCAN relaxation of the stack in our DFT code, 10 runs (373 atoms): 424 to 878 s each on 16 vCPUs (AMD EPYC, Intel Xeon)."]}